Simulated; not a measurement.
{"formula": "Ni8Ge", "space_group": "I4/mmm", "property": "surface energy and work function", "of": {"face": "(1 0 0)", "termination": "half a plane of Ni2Ge, with 3 Ni at 1.23 Å beneath it as cut"}, "method": {"name": "r²SCAN on a slab", "program": "dft", "known_error": "In our r²SCAN tests on four faces of Fe and Ni, work functions were 0.25 to 1.0 eV too low, and Fe's mean surface energy matched measurement; other magnets' are untested."}, "notes": ["The slab was started in the crystal's magnetic order, and no other was tried at the face.", "The surface stress is rough: in our test on one face of a metal, it went from 0.8 to 1.9 N/m with the mesh and the thickness.", "The moments are sizes, for each element's outermost atoms, however deep those lie. Each is within a sphere whose radius is about 0.4 of its atom's shortest bond, so a change in that bond at the face changes the value by that alone.", "The cut leaves half of one plane on each side, and a face that ends in a whole plane can have very different values.", "The cut breaks 49.7 Ni–Ni (2.44 to 2.49 Å) and 19.1 Ni–Ge (2.49 Å) bonds per nm², for the two new faces together.", "The slab is bare and stoichiometric. A learned potential (PET-OMat) chose its cut and starting positions, from which r²SCAN relaxed it. A reconstruction may have been missed, and no other thickness was tried.", "The remaining notes are on the crystal's structure and ground state.", "r²SCAN can give a metal moments that are too large, or that the real one lacks, and can choose the wrong order."], "structure": {"cell": {"a": 7.414, "c": 3.525}, "sites": [["Ni", "8h", 0.3329, 0.3329, 0], ["Ni", "8i", 0.3353, 0, 0], ["Ge", "2a", 0, 0, 0]], "relaxed_in": "r²SCAN", "starting_structure": "a calculated one from the Alexandria database", "slab": {"atoms": 54, "thickness_A": 11.1, "surface_cell": {"a": 7.05, "b": 7.41, "gamma": 90.0}}}, "values": {"surface_energy_J_per_m2": 2.25, "work_function_eV": 4.6, "tensile_surface_stress_averaged_over_directions_N_per_m": 2.4, "outer_atoms_move_out_from_slab_middle_A": {"Ge": -0.09, "Ni": -0.14}, "moment_within_spheres_of_topmost_atoms_μB": {"Ni": 0.76}, "their_moment_within_spheres_in_the_crystal_μB": {"Ni": 0.63}}, "ground_state": {"method": "r²SCAN", "program": "dft", "energy_above_hull_meV_per_atom": 35, "magnetic_order": "ferromagnetic"}, "notes_on_the_results": {"notes": ["Another cut of this face gives 2.23 J/m², as the mean of its two sides."]}, "run_times": {"this_property": ["The learned potential PET-OMat, first guess at the structure, which DFT may not use (9 atoms): 9 s on 4 vCPUs (Intel Xeon).", "The learned potential PET-OMat, screening and relaxations of candidate slabs, 3 runs (at most 96 atoms): from 43 s (1 face) to 2.4 min (13 faces) on 16 vCPUs, summing to 4.0 min.", "r²SCAN relaxation in a fixed cell, 4 runs (spin-polarised, cell with vacuum): from 62 s (27 atoms, 55 k-points, 5 steps) to 3.0 min (54 atoms, 30 k-points, 5 steps) on 16 vCPUs, summing to 8.9 min.", "r²SCAN single point, 8 runs (spin-polarised): from 39 s (9 atoms, 3,328 k-points) to 3.5 min (18 atoms, 1,152 k-points) on 16 vCPUs, summing to 14 min.", "Together these used 7.3 vCPU-hours.", "These runs were for 4 cuts of its faces together."]}}